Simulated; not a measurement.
{"formula": "NaOsO3", "space_group": "R3", "property": "Mössbauer parameters", "of": {"nucleus": "189Os"}, "method": {"name": "r²SCAN", "program": "dft", "known_error": "These runs use's own PAW data, which differ from the ground state's."}, "notes": ["The parameters are for atoms at rest. Velocities are for the γ ray of 36.2 keV. The coupling is eQVzz, for the ground level's tabulated quadrupole moment Q of +860 mb (Stone, IAEA, INDC(NDS)-0833, 2021). A site's number counts its element's sites in the structure's order.", "The isomer shift is against a source of ¹⁸⁹Ir, from the density at the nucleus by a straight line that is fitted to the measured shifts of 5 sites. So few sites, none of them in an alloy, make the known error itself unsure, and three of them are complex ions, which we calculated in salts of our own choice. We haven't compared this nucleus's calculated couplings with measured ones.", "Spin–orbit coupling is left out, which can move the gradients at and beside Os. In our tests it moved some heavy elements' by next to nothing, and Bi's in Bi₂Se₃ by over half.", "The remaining notes are on the crystal's structure and ground state.", "The gap in r²SCAN is typically 20 to 30% too narrow, by our tests.", "With spin–orbit coupling a gap in r²SCAN is usually too narrow, so it needn't be nearer the real one than the gap without."], "caution": "The crystal's structure or ground state is in some doubt; see the notes after the results.", "structure": {"cell": {"a": 5.732, "c": 17.975}, "sites": [["Na", "3a", 0, 0, 0], ["Na", "3a", 0, 0, 0.1845], ["Os", "3a", 0, 0, 0.4473], ["Os", "3a", 0, 0, 0.5741], ["O", "9b", 0.0423, 0.6848, 0.2606], ["O", "9b", 0.078, 0.7402, 0.0939]], "relaxed_in": "r²SCAN", "starting_structure": "a calculated one from the Alexandria database"}, "values": {"sites": {"Os1": {"isomer_shift_mm_per_s": -2.75, "quadrupole_coupling_mm_per_s": 20.75, "Vzz_1e21_V_per_m2": 29.1, "asymmetry": 0, "Vzz_axis": "along c"}, "Os2": {"isomer_shift_mm_per_s": -2.65, "quadrupole_coupling_mm_per_s": 16.9, "Vzz_1e21_V_per_m2": 23.7, "asymmetry": 0, "Vzz_axis": "along c"}}, "mean_isomer_shift_mm_per_s": -2.7}, "ground_state": {"method": "r²SCAN", "program": "dft", "energy_above_hull_meV_per_atom": 93, "magnetic_order": "none"}, "notes_on_the_results": {"notes": ["By Löwdin's projections in the DFT code, Os1's d orbitals hold 5.86 electrons, and dxy + dx²−y² − (dxz + dyz)/2 − dz² is −0.52, with z along the axis of Vzz; Os2's d orbitals hold 5.90 electrons, and dxy + dx²−y² − (dxz + dyz)/2 − dz² is −0.56, with z along the axis of Vzz. These counts move charge from anions to cations, so they compare only between sites with like neighbours, and to about 0.03 electron. A positive imbalance makes Vzz more positive, but uneven p orbitals, which aren't counted, often outweigh it.", "The remaining notes are on the crystal's structure and ground state.", "The crystal's relaxation began in space group P1 with 10 atoms in the primitive cell, and ended within 0.03 Å of the higher symmetry of space group R3.", "The crystal lies 93 meV per atom above another structure of this formula, one from our own calculations in space group P2_1/m.", "Another structure of this formula, one from the Materials Project in space group Pnma, lies 85 meV per atom below the crystal."]}, "run_times": {"this_property": ["r²SCAN single point with electric field gradients (10 atoms, 294 k-points): 63 s on 4 vCPUs (Intel Xeon).", "r²SCAN single point (10 atoms, 294 k-points): 20 s on 16 vCPUs (Intel Xeon).", "Together these used 9.5 vCPU-minutes."]}}